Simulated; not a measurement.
{"formula": "BiVO4", "space_group": "I4_1/amd", "property": "the elastic constants, and the bulk, shear and Young's moduli", "method": {"name": "small strains, starting from the crystal as relaxed in rVV10", "program": "VASP 6.6.1", "run_in": "rVV10", "as_run": ["VASP strained the relaxed crystal, in rVV10."], "in_general": "The cell is strained slightly along each independent direction, its atoms are relaxed, and the elastic constants are read from the stresses, in the ground state's own method and magnetic order. The moduli are Hill's means for a dense polycrystal at 0 K. They say how a perfect crystal gives at first, and nothing of when it yields or breaks. Our DFT code, VASP or ABINIT gives the forces and stresses, and our own scripts fit the constants to them. Outside our DFT code they also relax the atoms, and they correct VASP's stress for its cutoff."}, "notes": ["VASP strained the relaxed crystal, in rVV10."], "caution": "Some of these results are doubtful; see the notes after them.", "values": {"bulk_modulus_in_GPa": 116, "shear_modulus_in_GPa": 34, "Young's_modulus_in_GPa": 93}, "structure": {"origin_choice": 2, "cell": {"a": 7.379, "c": 6.534}, "sites": [["Bi", "4a", 0, 0.75, 0.125], ["V", "4b", 0, 0.25, 0.375], ["O", "16h", 0, 0.0681, 0.2066]], "relaxed_in": "rVV10", "starting_structure": "a measured one from the Crystallography Open Database"}, "notes_on_the_results": {"notes": ["Elastic constants in GPa (atoms relaxed under strains of about 1%, x along a and y in the plane of a and b): C₁₁ = 197, C₁₂ = 41.4, C₁₃ = 83.5, C₃₃ = 256, C₄₄ = 33.5, C₆₆ = 8.0.", "A polycrystal, by Hill's mean: bulk modulus 116 GPa, shear modulus 34.0 GPa, Young's modulus 92.9 GPa, Poisson's ratio 0.37. The crystal is so anisotropic that the mean is only a rough guide, since Reuss's and Voigt's bounds put the shear modulus between 23.5 and 44.5 GPa."]}, "run_times": {"this_calculation": ["The learned potential PET-OMat, finite-difference Hessian to precondition DFT's relaxation, 4 runs (12 atoms): 9 to 10 s each on 4 vCPUs (AMD EPYC), summing to 38 s.", "VASP, rVV10 relaxation in a fixed cell for the elastic constants, 4 runs (12 atoms, 5×5×5 k-mesh): from 3.5 min (3 steps) to 7.4 min (4 steps) on 16 vCPUs (AMD EPYC), summing to 21 min.", "Together these used 5.6 vCPU-hours."]}}